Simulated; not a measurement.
{"formula": "KCaCeBr6", "space_group": "P-31c", "property": "effective masses", "method": {"name": "r²SCAN+U without spin–orbit coupling or phonons, as the bare bands' conductivity masses, averaged over each edge's carriers at 300 K", "program": "The DFT code and BoltzTraP2 26.3.1", "known_error": "Our tests don't cover masses that fail their checks, or that are from a gap under 0.1 eV."}, "notes": ["Values are capped at 50 mₑ. A heavier mass is only rough, and the interpolation's noise can make it far too light.", "These masses can depend strongly on the U, and with the same U two codes differed by a quarter in one of our tests. Real carriers in such a crystal may hop as small polarons, which are left out.", "The remaining notes are on the crystal's structure and ground state.", "In our tests on UO₂, CeO₂ and CeF₃, the gap in r²SCAN+U was about 1 to 3 eV too narrow (against the measured gaps in Chen and Kaltsoyannis, J. Phys. Chem. C 126, 11426, 2022; Lukens et al., Chemical Science, 2023; and Itoh et al., Journal of Luminescence, 2009).", "r²SCAN+U can choose the wrong magnetic order, or give one to a crystal that really has none."], "caution": "Some of these results are doubtful; see the notes after them.", "structure": {"cell": {"a": 7.546, "c": 13.989}, "sites": [["K", "2b", 0, 0, 0], ["Ca", "2c", "1/3", "2/3", 0.25], ["Ce", "2d", "2/3", "1/3", 0.25], ["Br", "12i", 0.0027, 0.366, 0.1325]], "relaxed_in": "r²SCAN+U (U = 1 eV on Ce)", "starting_structure": "a calculated one from the Alexandria database"}, "values": {"electron_mass_mₑ": null, "hole_mass_mₑ": null}, "ground_state": {"method": "r²SCAN+U", "program": "dft", "energy_above_hull_meV_per_atom": 16, "magnetic_order": "ferromagnetic", "kind_of_order_is_decided_in_this_method": false}, "notes_on_the_results": {"notes": ["Carrier masses, by BoltzTraP2 on the DFT code's bands in r²SCAN+U without spin–orbit coupling, whose gap is 2.15 eV. They are averaged over the carriers in all of a band edge's valleys at 300 K, with one relaxation time. The figures in these notes are only a guide, and aren't given as values.", "Electrons, whose edge lies at L: 430 mₑ in the ab plane and 3000 along c, with a harmonic mean of 610. Their density-of-states mass, that of one band with both spins which would hold as many carriers as all their valleys do, is 35.3 mₑ. Two bands of one spin meet at the edge, to within 5 meV. The other spin's edge lies about 0.85 eV higher.", "Holes, whose edge lies at M: 29000 mₑ in the ab plane and over 100000 along c, with a harmonic mean of 38000. Their band comes within 0.02 eV of that edge at L, where the gap counts as direct. Their density-of-states mass, that of one band with both spins which would hold as many carriers as all their valleys do, is 23.2 mₑ. Two bands of one spin meet at the edge, to within 5 meV. The other spin's edge lies about 1.44 eV lower.", "The interpolation failed our checks on a uniform k-mesh of 75 points, so these masses are from one of 320, with any finer points near the band edges.", "These masses aren't settled, since they fail our usual checks: the electrons' interpolated slopes are too far from the calculated ones.", "The remaining notes are on the crystal's structure and ground state.", "The magnetic order is undecided, since the lowest states are too close to rank with confidence. The spins lie 7.5 Å or more apart and hardly couple, so they would be paramagnetic at all but the lowest temperatures."]}, "run_times": {"this_property": ["r²SCAN+U single point with band energies, 12 runs (18 atoms, 75 k-points, spin-polarised): from 24 s (bands at 32 k-points) to 8.0 min (bands at 320 k-points) on 16 vCPUs, summing to 24 min.", "BoltzTraP2, band interpolation and Boltzmann transport, 2 runs (18 atoms, 8 bands): 2 s (40 irreducible k-points) and 5 s (12 irreducible k-points) on 4 vCPUs (AMD EPYC).", "Together these used 6.5 vCPU-hours."]}}